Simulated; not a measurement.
{"formula": "ZrPd5In4", "space_group": "P4/mmm", "property": "optical response and colour of a metal", "method": {"name": "r²SCAN", "program": "dft", "known_error": "In our tests on 21 metals, its reflectance near 633 nm missed the measured one by 4 percentage points in the median, but by 19 to 28 in copper, TiN and AuAl₂, and in an earlier test by 38 in VN."}, "notes": ["The spectrum is that of independent particles, without local fields or spin–orbit coupling. The free electrons' damping isn't calculated, but taken as 0.1 eV. The transitions between bands are smeared by 0.1 eV, and their lifetimes, which would smooth peaks and dips, are left out.", "A reflectance is a flat surface's at normal incidence, and the colour is that of its mirror reflection in daylight. They and ε are means over polarisations. The film is free-standing and has that mean ε, and the sunlight is AM1.5G. The sphere is far smaller than the wavelength, and a value for a range is a mean over photon energy.", "The lowest plasmon is taken as the first energy at which ε₁ rises through zero with an ε₂ under 2, or under 5 if that zero is sharp. The strongest peak of energy loss can lie far higher. Over 8 eV ε₁ often grazes zero, so the plasmon can be many eV wide, and another zero could have counted. Its energy hasn't been tested against measurement."], "values": {"unscreened_plasma_energy_of_free_electrons_eV": 5.23, "least_unscreened_plasma_energy_over_polarisations_eV": 3.43, "polarisation_of_plasmon_and_onset": "across c", "lowest_plasmon_eV": 11.72, "interband_onset_eV": null, "reflectance_percent": {"450 nm": 43, "550 nm": 50, "633 nm": 60, "650 nm": 61}, "permittivity_at_633_nm": {"ε1": -6.7, "ε2": 11}, "interband_ε2": {"0.5 eV": 62, "0.75 eV": 47, "1 eV": 35, "1.25 eV": 23, "1.5 eV": 19, "2 eV": 10, "3 eV": 10, "5 eV": 9.8}, "plasmonic_quality_−ε1/ε2_at_633_nm": 0.63, "colour_CIELAB": {"L*": 77, "a*": 7, "b*": 9, "C*": 11}, "sunlight_absorbed_by_an_opaque_piece_percent": 36, "daylight_through_a_10_nm_film_percent": 41, "width_of_hyperbolic_range_eV": 0.0, "absorption_of_a_small_sphere_in_water_um2_per_um3": {"400 to 700 nm": 23, "700 to 1350 nm": 5.4}, "mean_interband_ε2_from_800_to_2500_nm": 35}, "structure": {"cell": {"a": 3.346, "c": 15.925}, "sites": [["Zr", "1a", 0, 0, 0], ["Pd", "1d", 0.5, 0.5, 0.5], ["Pd", "2h", 0.5, 0.5, 0.0951], ["Pd", "2h", 0.5, 0.5, 0.3029], ["In", "2g", 0, 0, 0.201], ["In", "2g", 0, 0, 0.4003]], "relaxed_in": "r²SCAN", "starting_structure": "a calculated one from the Alexandria database"}, "ground_state": {"method": "r²SCAN", "program": "dft", "energy_above_hull_meV_per_atom": 68, "magnetic_order": "none"}, "notes_on_the_results": {"notes": ["The free electrons' plasma energy is 5.23 eV (5.9 across c and 3.4 along c). The plasmon is given for light polarised across c, where the crystal conducts best. That polarisation's ε₁ first rises through zero at 2.33 eV, but with an ε₂ of 10 that is too damped to count as a plasmon. The lowest zero that is sharp, or has little loss, is the plasmon at 11.72 eV.", "Up to 8 eV, the mean ε₂ of the transitions between bands has local peaks of 11 at 2.6 eV and 10 at 4.9 eV. For light polarised across c, the ε₂ of the transitions between bands is already over 1 at 0.3 eV, the lowest energy that is looked at, so no onset is given. A clear window, in which it stays under 1 just above the plasmon, is looked for only where the plasmon lies under 5 eV.", "At 633 nm, by axis, ε is −3.4 + 11i across c and −13 + 9.2i along c. Depending on the polarisation, it reflects 52% across c and 75% along c, a contrast of 24 points by the unrounded values.", "Between 0.5 and 5 eV, a small sphere of it in water absorbs with its most prominent peak at 2.32 eV, where its cross-section for each volume is 29 μm² per μm³ and ε is −4.0 + 5.4i for the polarisation that absorbs most. By 5 eV that cross-section has risen further, to 47. The sphere's plasmon needs ε₁ near −3.5 and a small ε₂.", "From 2.33 eV to 2.59 eV, ε₁ is negative for one polarisation and positive for another, and that is the widest of several such stretches. But to count as hyperbolic it has to be larger in size than ε₂ in both, and no such range is 0.05 eV wide. Within that stretch it comes nearest at 2.47 eV, where ε is 1.5 + 11i across c and −0.94 + 7.1i along c."]}, "run_times": {"this_property": ["r²SCAN single point with independent-particle optics (10 atoms, 324 k-points, 162-point k-mesh for the optics, 162 bands, k·p interpolation between the k-points): 2.0 min on 4 vCPUs (Intel Xeon)."]}}